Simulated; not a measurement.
{"formula": "Hf2Zr2C3", "space_group": "C2/m", "property": "phonon-limited electrical resistivity", "method": {"name": "Harmonic phonons and their coupling to the electrons by linear response in r²SCAN, without spin–orbit coupling, and then the Boltzmann equation, whose result our own script scales to the converged plasma energy", "program": "dft", "known_error": "In our tests it gave 0.35 to 1.6 times the measured resistivities of 37 compounds, and typically 0.85 times."}, "notes": ["The mesh of phonons stands for a supercell 11 Å wide. The electrons' smearing of 0.4 eV, with which the phonons were calculated, can hide a weak charge-density wave. For the sums over the Fermi surface, the phonons and their coupling were interpolated onto a much denser mesh.", "The resistivity that is given without an axis is the inverse of the conductivity's mean over directions, the mean free path is a mean too, and the plasma energy a root mean square.", "In our tests on 20 superconductors, λ in r²SCAN was typically 1.5 times the value inferred from experiment."], "caution": "Some of these results are doubtful; see the notes after them.", "values": {"resistivity_300K_microohm_cm": 24, "principal_resistivity_300K_microohm_cm": [16, 25, 41], "directions_of_principal_resistivity": ["at 1° to a", "along b", "at 8° to c"], "resistivity_rise_300K_percent_per_K": 0.46, "resistivity_77K_microohm_cm": 2.1, "resistivity_of_8nm_wire_along_best_of_three_axes_300K_microohm_cm": 28, "current_weighted_mean_free_path_300K_nm": 8.2, "drude_lifetime_300K_fs": 15, "electronic_thermal_conductivity_by_wiedemann_franz_300K_W_per_m_K": 31, "plasma_energy_eV": 3.7, "principal_plasma_energy_eV": [2.7, 3.6, 4.6], "directions_of_principal_plasma_energy": ["at 10° to c", "along b", "along a"], "root_mean_square_fermi_speed_1e6_m_per_s": 0.49, "states_of_both_spins_at_fermi_level_per_eV_per_atom": 0.32, "electron_phonon_coupling_lambda": 0.33, "transport_electron_phonon_coupling": 0.36, "phonon_energy_below_which_half_of_the_transport_coupling_lies_meV": 29, "phonon_energy_below_which_half_of_the_resistivity_at_77K_lies_meV": 18}, "structure": {"cell": {"a": 10.911, "b": 3.314, "c": 5.735, "beta": 99.52}, "sites": [["Hf", "4i", 0.3741, 0, 0.1098], ["Zr", "4i", 0.1329, 0, 0.3683], ["C", "2a", 0, 0, 0], ["C", "4i", 0.2508, 0, 0.7507]], "relaxed_in": "r²SCAN", "starting_structure": "a calculated one from the Alexandria database"}, "ground_state": {"method": "r²SCAN", "program": "dft", "energy_above_hull_meV_per_atom": 20, "magnetic_order": "none"}, "notes_on_the_results": {"notes": ["In μΩ cm, the resistivity is 1207 times the transport coupling, λ_tr, over the square of the plasma energy in eV, times 0.80 for how fully 300 K excites the phonons, and times 0.96 for the rest: the current favours the states that scatter least, and the bands change within kT of the Fermi level. The rise with temperature and the value at 77 K are by Ziman's formula, which at 77 K lay 10 to 80% above the full Boltzmann equation in our tests.", "The wire is a square one along a, the best of three directions at right angles, whose walls scatter every electron diffusely. Wires in other directions may differ: in our two tests on cubic metals, they gave up to 7% more in NiAl, and about twice as much in ReO₃.", "The mean free path isn't scaled to the converged plasma energy, and its convergence with the mesh for the Fermi surface wasn't checked. With an eighth of the points on the mesh for the Fermi surface, the resistivity comes out within 1%, and the wire's differs by under 1%. The full mesh's density of states is within 3% of the converged one. The phonons' own mesh wasn't refined. At q = (0, 0, 0.5), q = (0.5, 0.5, 0) and q = (1, 0, −0.5) in the reciprocal axes of the cell that is given, where a distortion would double the primitive cell, the phonons are merely interpolated, so an instability there could be missed."]}, "run_times": {"this_property": ["r²SCAN single point, 2 runs (7 atoms): 6 s (96 k-points) and 17 s (960 k-points) on 4 vCPUs (Intel Xeon 6975P-C).", "r²SCAN relaxation (7 atoms, 432 k-points, 4 steps): 34 s on 4 vCPUs (Intel Xeon Platinum 8488C).", "r²SCAN DFPT electron–phonon coupling with its ground state, Boltzmann resistivity and Eliashberg equations (7 atoms, 324 k-points, 12-point q-mesh, 6,144-point fine k- and q-mesh): 78 min on 60 vCPUs (Intel Xeon).", "Together these used 79 vCPU-hours."]}}